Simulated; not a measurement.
{"formula": "La4RhPt", "space_group": "C2/c", "property": "Bader charges", "method": {"name": "r²SCAN, with Bader's analysis of the density", "program": "our DFT code", "known_error": "In our tests on over 100 crystals, our DFT code's and VASP's mean charges of an element differed by 0.01 e in the median, and by about 0.3 e at most, in perchlorates, where our DFT code's match a calculation with all the electrons."}, "notes": ["Sites are numbered by element in the order of the structure's list, and are given only where an element's atoms differ by 0.05 e or more.", "A Bader charge is not an oxidation state: in a salt it's usually smaller, and in an alloy it also counts how the atoms share the space.", "Our own script averages the atoms' charges, and gives any maximum of the density on a bond between two like atoms of a non-metal or metalloid to those atoms.", "Electrons between the atoms, as in an electride, count as an atom's unless the density has a maximum there.", "The values leave out spin–orbit coupling."], "structure": {"cell": {"a": 8.617, "b": 15.103, "c": 7.251, "beta": 126.23}, "sites": [["La", "8f", 0.225, 0.2134, 0.2254], ["La", "8f", 0.2483, 0.0375, 0.7523], ["Rh", "4e", 0, 0.0949, 0.25], ["Pt", "4e", 0, 0.5974, 0.25]], "relaxed_in": "r²SCAN", "starting_structure": "a calculated one from the Alexandria database"}, "values": {"mean_charges_e": {"La": 1.04, "Rh": -2.01, "Pt": -2.17}, "charges_of_unlike_sites_e": {"La1": 0.84, "La2": 1.25}, "mean_basin_volumes_Å3": {"La": 29.7, "Rh": 34.3, "Pt": 37.2}}, "ground_state": {"method": "r²SCAN", "program": "our DFT code", "energy_above_hull_meV_per_atom": 52, "magnetic_order": "none"}, "run_times": {"this_property": ["Our DFT code, r²SCAN single point with Bader charges (12 atoms, 245 k-points): 24 s on 16 vCPUs (Intel Xeon)."]}}